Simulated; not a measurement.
{"material": "amorphous Nb₂O₅ on InAs", "family": "amorphous insulators on silicon, germanium and other cubic channels", "design": {"channel": "InAs", "host": "Nb", "guest": null, "share": 0.2, "nitrogen": 0}, "what": "one periodic stack of amorphous Nb₂O₅ and InAs(001), with two interfaces", "formula": "In48Nb42As40O117", "method": "A stack is periodic, with two abrupt interfaces on InAs(001), and has no native oxide, interlayer, hydrogen or fixed charge. Both of the channel's faces end in In. The insulator has just enough extra anions to take the electrons of the faces' cut bonds. The insulator was melted and quenched between the faces by the learned potential PET-MAD, with every mass set to 25 u, under restraints that keep the channel whole, its back bonds free of anions, the anions apart and the film unpolarised. Then r²SCAN relaxed it for up to about eight steps at one k-point, with the channel's inner planes held, and lined up the two sides by the potentials at their atoms. The insulator's edges are medians over 6 cells of the glass alone, which PET-MAD quenched and r²SCAN relaxed. They are from PBE0 with 1/ε∞ of exact exchange, in one snapshot of PET-MAD's zero-point and 300 K vibrations. The channel's edges are HSE06's at r²SCAN's lattice, with the valence edge raised as spin–orbit coupling raises r²SCAN's. The code is our DFT code, but for the channel's lattice and spin–orbit shift and the glass's ε∞, which are VASP's.", "check_against_measurements": {"summary": "This method failed its check, against internal photoemission from one group on 12 channels and photoemission from seven groups on silicon. Between channels, a change in the insulator's conduction edge over the channel's valence edge was 0.68 eV off (root mean square), where 0.5 was allowed and predicting no change gives 0.70. A change of insulator was 0.69 eV off for electrons, against 0.64, and 0.87 for holes, against 0.92. Without silica, both were about twice as far off as predicting no change. Against internal photoemission, the conduction edges of insulators other than silica lay 0.5 eV too low on silicon, on average, and 0.5 eV too high on germanium. Barriers for holes were 0.7 eV too high on average, and Al₂O₃'s and HfO₂'s on silicon 0.9 to 2.3 eV too high. Nine of the alloy channels weren't compared, SiGe among them. The channel's gap, which the barrier for electrons subtracts, is unchecked, as are the density, the permittivity and the bonds.", "properties": {}}, "caveats": ["The potential feels no long-range field, and it sets where the ions near the interface end up, and so the interface's dipole. Melting eight pairs again in r²SCAN moved their mean barriers by up to 0.7 eV, and the standard errors leave that out.", "A stack has a gap if r²SCAN gives it over 0.3 eV at its one k-point. The others are averaged in, and the mean is unsound if they are the majority.", "By our own rule, a cell is partly crystallised if its cations' strongest Bragg peak is over half a perfect crystal's. Glassy ones have 0.15 to 0.4 of it, and some lie between.", "The hybrid's gaps of these glasses can miss those of real films by about 2 eV either way. Silica's is 9.9 eV against a measured 8.9 (Afanas'ev and Stesmans, 2000)."], "this_stack": {"electron_barrier_ev": 2.103, "hole_barrier_ev": 2.929, "r2scan_gap_at_one_k_point_ev": 1.144}, "mean_of_all_stacks": {"electron_barrier_ev": 1.996, "hole_barrier_ev": 3.036, "percent_with_a_gap": 100.0}, "partly_crystallised": false, "strongest_bragg_peak_of_the_cations": 0.268, "mean_atom_of_the_channel_faces": {"bonds_to_insulator_anions": 2.625, "bonds_to_insulator_cations": 0.125, "bonds_along_the_face": 0.0, "share_with_under_four_bonds": 0.0}, "largest_force_left_ev_angstrom": 0.216, "quench_ps": 13.8, "structure_from_learned_potential": {"lattice_angstrom": [[12.219, 0.0, 0.0], [0.0, 12.219, 0.0], [0.0, 0.0, 39.229]], "sites_fractional": [["In", 0.0297, 0.0088, 0.3879], ["In", 0.248, 0.2478, 0.3932], ["In", 0.0122, 0.5311, 0.382], ["In", 0.283, 0.7864, 0.3868], ["In", 0.5001, 0.0195, 0.38], ["In", 0.7557, 0.2478, 0.3861], ["In", 0.4833, 0.4867, 0.3915], ["In", 0.7153, 0.7269, 0.3985], ["As", 0.1312, 0.38, 0.3521], ["As", 0.3664, 0.1408, 0.3446], ["As", 0.1345, 0.8778, 0.3468], ["As", 0.378, 0.6277, 0.3514], ["As", 0.6235, 0.3797, 0.351], ["As", 0.8823, 0.1169, 0.352], ["As", 0.6239, 0.8686, 0.3522], ["As", 0.8657, 0.6486, 0.3504], ["In", 0.0018, 0.2541, 0.3125], ["In", 0.2535, 0.0045, 0.3085], ["In", 0.0004, 0.7532, 0.3106], ["In", 0.2521, 0.5025, 0.3112], ["In", 0.5045, 0.2576, 0.31], ["In", 0.7496, 0.9936, 0.3124], ["In", 0.5017, 0.7516, 0.3107], ["In", 0.7556, 0.5052, 0.3133], ["As", 0.125, 0.125, 0.2725], ["As", 0.375, 0.375, 0.2725], ["As", 0.125, 0.625, 0.2725], ["As", 0.375, 0.875, 0.2725], ["As", 0.625, 0.125, 0.2725], ["As", 0.875, 0.375, 0.2725], ["As", 0.625, 0.625, 0.2725], ["As", 0.875, 0.875, 0.2725], ["In", 0.0, 0.0, 0.2336], ["In", 0.25, 0.25, 0.2336], ["In", 0.0, 0.5, 0.2336], ["In", 0.25, 0.75, 0.2336], ["In", 0.5, 0.0, 0.2336], ["In", 0.75, 0.25, 0.2336], ["In", 0.5, 0.5, 0.2336], ["In", 0.75, 0.75, 0.2336], ["As", 0.125, 0.375, 0.1947], ["As", 0.375, 0.125, 0.1947], ["As", 0.125, 0.875, 0.1947], ["As", 0.375, 0.625, 0.1947], ["As", 0.625, 0.375, 0.1947], ["As", 0.875, 0.125, 0.1947], ["As", 0.625, 0.875, 0.1947], ["As", 0.875, 0.625, 0.1947], ["In", 0.0, 0.25, 0.1557], ["In", 0.25, 0.0, 0.1557], ["In", 0.0, 0.75, 0.1557], ["In", 0.25, 0.5, 0.1557], ["In", 0.5, 0.25, 0.1557], ["In", 0.75, 0.0, 0.1557], ["In", 0.5, 0.75, 0.1557], ["In", 0.75, 0.5, 0.1557], ["As", 0.125, 0.125, 0.1168], ["As", 0.375, 0.375, 0.1168], ["As", 0.125, 0.625, 0.1168], ["As", 0.375, 0.875, 0.1168], ["As", 0.625, 0.125, 0.1168], ["As", 0.875, 0.375, 0.1168], ["As", 0.625, 0.625, 0.1168], ["As", 0.875, 0.875, 0.1168], ["In", 0.004, 0.9965, 0.0798], ["In", 0.251, 0.2505, 0.0745], ["In", 0.0088, 0.4906, 0.0777], ["In", 0.2463, 0.7527, 0.0762], ["In", 0.4954, 0.0058, 0.0764], ["In", 0.743, 0.2568, 0.0773], ["In", 0.4967, 0.5042, 0.0786], ["In", 0.7426, 0.7549, 0.0785], ["As", 0.1293, 0.3769, 0.0331], ["As", 0.3777, 0.1302, 0.032], ["As", 0.1341, 0.894, 0.0387], ["As", 0.3702, 0.6163, 0.0381], ["As", 0.6131, 0.3828, 0.0374], ["As", 0.8746, 0.123, 0.0439], ["As", 0.6171, 0.8757, 0.0387], ["As", 0.8694, 0.6158, 0.0436], ["In", 0.0147, 0.2188, 0.0026], ["In", 0.268, 0.0198, 0.9828], ["In", 0.0058, 0.7419, 0.0141], ["In", 0.2593, 0.5007, 0.9895], ["In", 0.4809, 0.2802, 0.9923], ["In", 0.7729, 0.9829, 0.0032], ["In", 0.4672, 0.7652, 0.9995], ["In", 0.7544, 0.4965, 0.0009], ["O", 0.0116, 0.92, 0.4332], ["O", 0.592, 0.2835, 0.6043], ["O", 0.605, 0.9548, 0.6976], ["O", 0.1436, 0.6214, 0.8458], ["O", 0.3719, 0.1331, 0.4233], ["Nb", 0.751, 0.9957, 0.5401], ["O", 0.2235, 0.5551, 0.5615], ["O", 0.8116, 0.3509, 0.9804], ["O", 0.4498, 0.8864, 0.5734], ["O", 0.4344, 0.4463, 0.5961], ["O", 0.2616, 0.7545, 0.5339], ["O", 0.8472, 0.1115, 0.5204], ["O", 0.8465, 0.9625, 0.7051], ["O", 0.7675, 0.4354, 0.7817], ["O", 0.7575, 0.0588, 0.8591], ["O", 0.4274, 0.6484, 0.5704], ["Nb", 0.0729, 0.7649, 0.445], ["O", 0.5592, 0.0605, 0.8035], ["O", 0.581, 0.4889, 0.8196], ["O", 0.9376, 0.5495, 0.7132], ["O", 0.8588, 0.3992, 0.3852], ["O", 0.6045, 0.4121, 0.7085], ["O", 0.6217, 0.8763, 0.843], ["O", 0.7433, 0.1048, 0.9678], ["Nb", 0.3583, 0.1836, 0.5201], ["O", 0.7379, 0.2179, 0.8104], ["O", 0.4293, 0.8075, 0.9094], ["O", 0.8873, 0.9224, 0.9095], ["O", 0.0858, 0.6224, 0.7697], ["O", 0.7525, 0.8097, 0.7779], ["O", 0.3296, 0.6586, 0.9544], ["O", 0.5703, 0.8783, 0.9593], ["O", 0.7798, 0.8751, 0.4172], ["O", 0.6026, 0.7366, 0.4395], ["O", 0.971, 0.5075, 0.4346], ["Nb", 0.5022, 0.3374, 0.5681], ["Nb", 0.6524, 0.397, 0.4909], ["O", 0.1366, 0.6877, 0.4811], ["O", 0.2326, 0.2353, 0.9186], ["O", 0.5423, 0.6759, 0.9562], ["O", 0.7835, 0.8316, 0.9771], ["O", 0.3577, 0.5835, 0.7004], ["Nb", 0.455, 0.5814, 0.8016], ["Nb", 0.7222, 0.2207, 0.8612], ["Nb", 0.3186, 0.5503, 0.5994], ["O", 0.1413, 0.1383, 0.9725], ["O", 0.2931, 0.0397, 0.4795], ["Nb", 0.751, 0.2442, 0.9522], ["Nb", 0.4855, 0.9407, 0.9248], ["O", 0.5941, 0.4053, 0.5374], ["O", 0.7883, 0.4474, 0.4807], ["O", 0.3963, 0.487, 0.8378], ["O", 0.0169, 0.5089, 0.889], ["O", 0.1527, 0.659, 0.9946], ["O", 0.946, 0.9955, 0.9794], ["O", 0.7723, 0.9205, 0.4929], ["O", 0.4046, 0.3365, 0.407], ["O", 0.8193, 0.8273, 0.846], ["O", 0.9583, 0.9681, 0.7738], ["Nb", 0.1702, 0.5564, 0.8028], ["Nb", 0.0213, 0.6534, 0.7247], ["O", 0.5479, 0.6034, 0.8807], ["O", 0.194, 0.4665, 0.7028], ["Nb", 0.5876, 0.1618, 0.6346], ["O", 0.5772, 0.3642, 0.4492], ["O", 0.5107, 0.1881, 0.5476], ["O", 0.448, 0.5208, 0.7592], ["O", 0.3192, 0.6321, 0.8865], ["O", 0.6667, 0.0667, 0.5783], ["Nb", 0.8579, 0.9055, 0.7511], ["Nb", 0.2384, 0.5835, 0.6711], ["O", 0.2103, 0.4855, 0.9374], ["Nb", 0.1253, 0.3292, 0.4812], ["O", 0.3959, 0.0398, 0.9453], ["O", 0.2407, 0.4474, 0.7726], ["O", 0.2332, 0.4781, 0.6331], ["O", 0.9783, 0.2772, 0.4834], ["O", 0.7358, 0.5627, 0.4171], ["O", 0.8567, 0.3752, 0.8475], ["O", 0.1771, 0.319, 0.4383], ["O", 0.7348, 0.027, 0.7565], ["O", 0.5887, 0.1564, 0.4094], ["O", 0.8229, 0.8983, 0.5614], ["O", 0.8024, 0.2851, 0.4366], ["O", 0.7632, 0.6208, 0.8268], ["O", 0.7873, 0.2377, 0.904], ["Nb", 0.2242, 0.606, 0.5138], ["Nb", 0.738, 0.4665, 0.8229], ["Nb", 0.0838, 0.1816, 0.926], ["O", 0.4394, 0.5849, 0.4319], ["O", 0.5561, 0.7013, 0.8035], ["Nb", 0.5135, 0.6568, 0.467], ["O", 0.4296, 0.9936, 0.8713], ["O", 0.7026, 0.2484, 0.4952], ["O", 0.1478, 0.4684, 0.4989], ["O", 0.1666, 0.0889, 0.4111], ["O", 0.3828, 0.329, 0.7195], ["Nb", 0.5573, 0.02, 0.8523], ["O", 0.5194, 0.2198, 0.672], ["O", 0.4395, 0.4839, 0.9165], ["O", 0.9323, 0.7743, 0.7328], ["O", 0.596, 0.5509, 0.4873], ["O", 0.864, 0.0747, 0.4517], ["Nb", 0.3089, 0.3674, 0.9165], ["O", 0.009, 0.7798, 0.9614], ["Nb", 0.4082, 0.7707, 0.5454], ["O", 0.6198, 0.9838, 0.9002], ["O", 0.0594, 0.0438, 0.9115], ["Nb", 0.7132, 0.0422, 0.7015], ["O", 0.3594, 0.059, 0.5452], ["O", 0.1242, 0.6758, 0.6864], ["O", 0.2113, 0.852, 0.4347], ["O", 0.2215, 0.4261, 0.8794], ["O", 0.3595, 0.3168, 0.5461], ["Nb", 0.0067, 0.3919, 0.8607], ["O", 0.3547, 0.3626, 0.9671], ["O", 0.4227, 0.3219, 0.8835], ["O", 0.6653, 0.1818, 0.7238], ["Nb", 0.5166, 0.0297, 0.5646], ["Nb", 0.7685, 0.9124, 0.8811], ["O", 0.7503, 0.6067, 0.9607], ["O", 0.5805, 0.1736, 0.8652], ["Nb", 0.1741, 0.5774, 0.8923], ["Nb", 0.0032, 0.923, 0.9447], ["Nb", 0.6515, 0.1496, 0.7772], ["O", 0.0794, 0.4319, 0.8202], ["O", 0.1651, 0.9121, 0.9509], ["Nb", 0.8567, 0.9076, 0.4549], ["O", 0.9273, 0.7645, 0.4622], ["O", 0.5925, 0.9679, 0.5283], ["O", 0.3133, 0.6623, 0.6324], ["O", 0.7149, 0.1096, 0.6554], ["O", 0.0876, 0.6831, 0.4065], ["Nb", 0.4447, 0.6484, 0.9147], ["O", 0.6049, 0.2796, 0.954], ["O", 0.4504, 0.2089, 0.4815], ["Nb", 0.833, 0.4531, 0.4298], ["O", 0.5482, 0.2596, 0.7676], ["O", 0.962, 0.2314, 0.9507], ["O", 0.2108, 0.232, 0.5056], ["Nb", 0.4873, 0.2379, 0.435], ["O", 0.3531, 0.5858, 0.4954], ["Nb", 0.2758, 0.0046, 0.4363], ["Nb", 0.8442, 0.1951, 0.4799], ["Nb", 0.5414, 0.2927, 0.718], ["O", 0.3835, 0.9224, 0.4073], ["O", 0.6508, 0.3709, 0.8636], ["Nb", 0.5048, 0.4462, 0.8695], ["Nb", 0.6979, 0.7598, 0.8176], ["Nb", 0.3192, 0.459, 0.7319], ["O", 0.4776, 0.7653, 0.5023], ["O", 0.0412, 0.263, 0.8832], ["O", 0.7122, 0.782, 0.9067], ["O", 0.3076, 0.6367, 0.7995], ["O", 0.3271, 0.8486, 0.983], ["O", 0.148, 0.7048, 0.9187], ["Nb", 0.2078, 0.7546, 0.9614], ["O", 0.4897, 0.0679, 0.6144], ["Nb", 0.6924, 0.7435, 0.9519]]}, "structure_after_r2scan": {"lattice_angstrom": [[12.219, 0.0, 0.0], [0.0, 12.219, 0.0], [0.0, 0.0, 39.229]], "sites_fractional": [["In", 0.0182, 0.0001, 0.3898], ["In", 0.2517, 0.2366, 0.3905], ["In", 0.0077, 0.5107, 0.3852], ["In", 0.2804, 0.7848, 0.3855], ["In", 0.5022, 0.0098, 0.381], ["In", 0.7593, 0.2572, 0.3889], ["In", 0.4755, 0.488, 0.394], ["In", 0.7358, 0.6944, 0.4031], ["As", 0.1336, 0.3748, 0.352], ["As", 0.37, 0.1297, 0.3441], ["As", 0.1271, 0.8737, 0.3476], ["As", 0.3789, 0.6273, 0.352], ["As", 0.6224, 0.382, 0.3538], ["As", 0.8789, 0.1189, 0.3536], ["As", 0.6366, 0.8632, 0.3562], ["As", 0.8667, 0.6327, 0.3515], ["In", 0.001, 0.2515, 0.3128], ["In", 0.2483, 0.9987, 0.3087], ["In", 0.9959, 0.7486, 0.311], ["In", 0.2517, 0.5025, 0.3115], ["In", 0.5051, 0.2572, 0.3111], ["In", 0.747, 0.9929, 0.3134], ["In", 0.5082, 0.7569, 0.3125], ["In", 0.75, 0.501, 0.3123], ["As", 0.125, 0.125, 0.2725], ["As", 0.375, 0.375, 0.2725], ["As", 0.125, 0.625, 0.2725], ["As", 0.375, 0.875, 0.2725], ["As", 0.625, 0.125, 0.2725], ["As", 0.875, 0.375, 0.2725], ["As", 0.625, 0.625, 0.2725], ["As", 0.875, 0.875, 0.2725], ["In", 0.0, 0.0, 0.2336], ["In", 0.25, 0.25, 0.2336], ["In", 0.0, 0.5, 0.2336], ["In", 0.25, 0.75, 0.2336], ["In", 0.5, 0.0, 0.2336], ["In", 0.75, 0.25, 0.2336], ["In", 0.5, 0.5, 0.2336], ["In", 0.75, 0.75, 0.2336], ["As", 0.125, 0.375, 0.1947], ["As", 0.375, 0.125, 0.1947], ["As", 0.125, 0.875, 0.1947], ["As", 0.375, 0.625, 0.1947], ["As", 0.625, 0.375, 0.1947], ["As", 0.875, 0.125, 0.1947], ["As", 0.625, 0.875, 0.1947], ["As", 0.875, 0.625, 0.1947], ["In", 0.0, 0.25, 0.1557], ["In", 0.25, 0.0, 0.1557], ["In", 0.0, 0.75, 0.1557], ["In", 0.25, 0.5, 0.1557], ["In", 0.5, 0.25, 0.1557], ["In", 0.75, 0.0, 0.1557], ["In", 0.5, 0.75, 0.1557], ["In", 0.75, 0.5, 0.1557], ["As", 0.125, 0.125, 0.1168], ["As", 0.375, 0.375, 0.1168], ["As", 0.125, 0.625, 0.1168], ["As", 0.375, 0.875, 0.1168], ["As", 0.625, 0.125, 0.1168], ["As", 0.875, 0.375, 0.1168], ["As", 0.625, 0.625, 0.1168], ["As", 0.875, 0.875, 0.1168], ["In", 0.0049, 0.996, 0.0792], ["In", 0.2524, 0.2484, 0.0747], ["In", 0.0103, 0.4889, 0.0774], ["In", 0.2488, 0.7505, 0.0758], ["In", 0.4991, 0.0019, 0.0765], ["In", 0.7476, 0.2522, 0.0768], ["In", 0.4989, 0.5019, 0.0783], ["In", 0.7452, 0.7517, 0.0779], ["As", 0.1329, 0.3751, 0.0334], ["As", 0.3774, 0.1226, 0.0334], ["As", 0.1353, 0.8907, 0.0386], ["As", 0.3725, 0.614, 0.0384], ["As", 0.6164, 0.3781, 0.0377], ["As", 0.8778, 0.1204, 0.0421], ["As", 0.6189, 0.8715, 0.0382], ["As", 0.8704, 0.6111, 0.0423], ["In", 0.0258, 0.2124, 0.0025], ["In", 0.2745, 0.0064, 0.9837], ["In", 0.0078, 0.7383, 0.0132], ["In", 0.2626, 0.4997, 0.9894], ["In", 0.4788, 0.2736, 0.9951], ["In", 0.7776, 0.9736, 0.0026], ["In", 0.4725, 0.7575, 0.9984], ["In", 0.7568, 0.4877, 0.9997], ["O", 0.9904, 0.895, 0.4308], ["O", 0.5681, 0.2605, 0.6038], ["O", 0.6212, 0.9399, 0.6977], ["O", 0.1533, 0.6036, 0.8445], ["O", 0.3692, 0.1194, 0.4225], ["Nb", 0.7576, 0.9997, 0.5475], ["O", 0.2141, 0.5534, 0.5625], ["O", 0.8057, 0.3395, 0.9779], ["O", 0.4466, 0.8622, 0.5649], ["O", 0.4192, 0.4253, 0.5944], ["O", 0.2667, 0.7429, 0.5312], ["O", 0.8481, 0.1155, 0.5263], ["O", 0.8604, 0.9532, 0.7039], ["O", 0.7817, 0.4312, 0.7817], ["O", 0.7682, 0.0506, 0.8574], ["O", 0.4255, 0.6323, 0.5705], ["Nb", 0.0747, 0.7529, 0.4469], ["O", 0.5704, 0.0457, 0.8027], ["O", 0.59, 0.4729, 0.8187], ["O", 0.944, 0.5298, 0.7146], ["O", 0.8771, 0.3932, 0.3957], ["O", 0.6066, 0.3858, 0.7026], ["O", 0.6322, 0.8651, 0.8433], ["O", 0.7429, 0.0984, 0.9684], ["Nb", 0.3411, 0.1621, 0.5165], ["O", 0.7392, 0.2101, 0.8079], ["O", 0.4366, 0.7978, 0.91], ["O", 0.8929, 0.914, 0.909], ["O", 0.0937, 0.6085, 0.7693], ["O", 0.7594, 0.7951, 0.7776], ["O", 0.3347, 0.6492, 0.9547], ["O", 0.5798, 0.8687, 0.958], ["O", 0.7531, 0.8283, 0.4354], ["O", 0.5863, 0.6455, 0.4239], ["O", 0.0158, 0.4475, 0.4478], ["Nb", 0.4833, 0.3128, 0.5666], ["Nb", 0.6497, 0.3691, 0.4925], ["O", 0.1505, 0.6678, 0.4794], ["O", 0.2505, 0.2246, 0.9204], ["O", 0.5487, 0.6662, 0.9565], ["O", 0.7884, 0.818, 0.9782], ["O", 0.3651, 0.5635, 0.7001], ["Nb", 0.464, 0.5656, 0.8001], ["Nb", 0.7353, 0.2111, 0.8595], ["Nb", 0.3168, 0.5406, 0.5986], ["O", 0.1512, 0.1264, 0.9737], ["O", 0.2886, 0.034, 0.4792], ["Nb", 0.7383, 0.2351, 0.9511], ["Nb", 0.4947, 0.933, 0.9235], ["O", 0.5778, 0.3804, 0.5361], ["O", 0.793, 0.4161, 0.49], ["O", 0.4057, 0.477, 0.8379], ["O", 0.0256, 0.4902, 0.8869], ["O", 0.156, 0.6535, 0.9948], ["O", 0.9496, 0.986, 0.9789], ["O", 0.7956, 0.9105, 0.5049], ["O", 0.4072, 0.3246, 0.4045], ["O", 0.8294, 0.8152, 0.8452], ["O", 0.9652, 0.946, 0.7738], ["Nb", 0.1803, 0.5408, 0.8015], ["Nb", 0.0244, 0.6377, 0.7249], ["O", 0.5543, 0.5926, 0.8813], ["O", 0.204, 0.4442, 0.7018], ["Nb", 0.5902, 0.1274, 0.6284], ["O", 0.5788, 0.3482, 0.4491], ["O", 0.4991, 0.1664, 0.5444], ["O", 0.4582, 0.5015, 0.7584], ["O", 0.3256, 0.6209, 0.8866], ["O", 0.6557, 0.0696, 0.5816], ["Nb", 0.8635, 0.8912, 0.7497], ["Nb", 0.2427, 0.5657, 0.6712], ["O", 0.2149, 0.4752, 0.9372], ["Nb", 0.1192, 0.3225, 0.4761], ["O", 0.4072, 0.0265, 0.9468], ["O", 0.2517, 0.432, 0.7717], ["O", 0.2257, 0.4691, 0.6321], ["O", 0.9756, 0.2576, 0.4825], ["O", 0.8139, 0.5669, 0.4338], ["O", 0.8626, 0.3534, 0.8469], ["O", 0.1873, 0.299, 0.4363], ["O", 0.745, 0.0119, 0.7558], ["O", 0.5852, 0.1436, 0.4103], ["O", 0.8287, 0.9192, 0.575], ["O", 0.7982, 0.2732, 0.4409], ["O", 0.7682, 0.6092, 0.8291], ["O", 0.7885, 0.2245, 0.9043], ["Nb", 0.2274, 0.5863, 0.5141], ["Nb", 0.7466, 0.4553, 0.8228], ["Nb", 0.101, 0.1758, 0.9263], ["O", 0.4013, 0.542, 0.4387], ["O", 0.564, 0.6859, 0.8038], ["Nb", 0.5048, 0.6175, 0.4643], ["O", 0.441, 0.9848, 0.8714], ["O", 0.6898, 0.2191, 0.4954], ["O", 0.1656, 0.4488, 0.4998], ["O", 0.1587, 0.0749, 0.4123], ["O", 0.3909, 0.3069, 0.7179], ["Nb", 0.5676, 0.0122, 0.8511], ["O", 0.5292, 0.1814, 0.6693], ["O", 0.4495, 0.473, 0.9175], ["O", 0.9329, 0.7568, 0.7319], ["O", 0.5964, 0.5251, 0.4865], ["O", 0.8587, 0.0523, 0.4568], ["Nb", 0.3223, 0.3602, 0.9179], ["O", 0.0182, 0.7733, 0.9606], ["Nb", 0.4135, 0.7411, 0.5385], ["O", 0.6307, 0.9772, 0.8993], ["O", 0.0662, 0.0375, 0.9127], ["Nb", 0.7276, 0.0308, 0.6975], ["O", 0.3496, 0.0386, 0.5434], ["O", 0.1305, 0.6576, 0.6878], ["O", 0.204, 0.8436, 0.4345], ["O", 0.2371, 0.4151, 0.88], ["O", 0.3411, 0.2892, 0.5465], ["Nb", 0.0148, 0.3727, 0.8587], ["O", 0.3576, 0.3602, 0.969], ["O", 0.4347, 0.3127, 0.8839], ["O", 0.6823, 0.1671, 0.7214], ["Nb", 0.5031, 0.0116, 0.5626], ["Nb", 0.7768, 0.9019, 0.8794], ["O", 0.7546, 0.5971, 0.9595], ["O", 0.5919, 0.165, 0.8633], ["Nb", 0.1803, 0.5616, 0.8918], ["Nb", 0.009, 0.9179, 0.9436], ["Nb", 0.6607, 0.1342, 0.7744], ["O", 0.0899, 0.4147, 0.8195], ["O", 0.1719, 0.9016, 0.9499], ["Nb", 0.8561, 0.884, 0.4634], ["O", 0.947, 0.7611, 0.4752], ["O", 0.6048, 0.9566, 0.5321], ["O", 0.3239, 0.6438, 0.6345], ["O", 0.7213, 0.0872, 0.6506], ["O", 0.064, 0.6608, 0.4112], ["Nb", 0.4488, 0.6397, 0.9148], ["O", 0.5928, 0.2673, 0.9543], ["O", 0.4373, 0.204, 0.4804], ["Nb", 0.8667, 0.4312, 0.4436], ["O", 0.5497, 0.2319, 0.7625], ["O", 0.9899, 0.2417, 0.9505], ["O", 0.1979, 0.2202, 0.5024], ["Nb", 0.4842, 0.2297, 0.434], ["O", 0.3688, 0.5719, 0.5037], ["Nb", 0.2722, 0.9983, 0.4354], ["Nb", 0.8408, 0.1772, 0.4822], ["Nb", 0.5468, 0.2644, 0.7121], ["O", 0.3798, 0.9129, 0.4068], ["O", 0.6606, 0.361, 0.8642], ["Nb", 0.5149, 0.4359, 0.8695], ["Nb", 0.7044, 0.7474, 0.8174], ["Nb", 0.3301, 0.4381, 0.7305], ["O", 0.4879, 0.742, 0.4943], ["O", 0.0588, 0.249, 0.8817], ["O", 0.7202, 0.7747, 0.9058], ["O", 0.3173, 0.6213, 0.7982], ["O", 0.3288, 0.8371, 0.9839], ["O", 0.1534, 0.6887, 0.9179], ["Nb", 0.209, 0.746, 0.9603], ["O", 0.4807, 0.0335, 0.6123], ["Nb", 0.6985, 0.7347, 0.9509]]}, "definitions": "The barrier for holes is the channel's valence edge less the insulator's, and that for electrons is the insulator's conduction edge less the channel's. By our own rule, the glass's valence edge passes over one filled level for every 20 anions, which in oxides usually puts it 0.2 to 0.7 eV under the highest, and with nitrogen can put it further. Its conduction edge passes over up to as many empty levels that are spread over fewer than ten atoms.", "run_times": ["r²SCAN and HSE06 on the channel's crystal in our DFT code (8 atoms): 52 s on 16 vCPUs (AMD EPYC).", "melt, quench and vibrations of the glass with PET-MAD, 6 runs (98 atoms): 1,696 to 1,790 s each on 4 vCPUs (Intel Xeon).", "r²SCAN relaxation of the glass in our DFT code, 6 runs (98 atoms): 217 to 749 s each on 16 vCPUs (AMD EPYC, Intel Xeon).", "levels of the glass in our DFT code, once with HSE06 and twice with dielectric-dependent PBE0, 6 runs (98 atoms): 242 to 459 s each on 16 vCPUs (AMD EPYC).", "melt and quench of the insulator on the channel with PET-MAD, 10 runs (247 atoms): 518 to 1,305 s each on 16 vCPUs (AMD EPYC, Intel Xeon).", "r²SCAN relaxation of the stack in our DFT code, 10 runs (247 atoms): 388 to 984 s each on 16 vCPUs (AMD EPYC, Intel Xeon)."]}